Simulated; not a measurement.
{"formula": "C15H5BBr6F2N2", "space_group": "C2/c", "property": "electric field gradients and quadrupole couplings", "method": {"name": "r²SCAN+rVV10", "program": "dft", "known_error": "In our tests on 74 crystals, 83 quadrupole couplings of various elements lay typically 10% from the measured ones, and within 25% four times in five, though small ones can be far off."}, "notes": ["The gradients are for atoms at rest. Vzz is the tensor's principal value of largest size. A coupling is the size of eQVzz/h, for the isotope's tabulated quadrupole moment Q (Stone, IAEA, INDC(NDS)-0833, 2021). A site's number counts its element's sites in the structure's order.", "Our tests had no ²H, and no ¹⁴N in a molecule. Where water or a CH₃, NH₃ or NH₄ group turns, a measured coupling is an average, and can be far smaller."], "caution": "Some of these results are doubtful; see the notes after them.", "values": {"sites": {"C1": {"Vzz_1e21_V_per_m2": 3.69, "asymmetry": 0.12}, "C2": {"Vzz_1e21_V_per_m2": -1.83, "asymmetry": 0.84}, "C3": {"Vzz_1e21_V_per_m2": 3.19, "asymmetry": 0.09}, "C4": {"Vzz_1e21_V_per_m2": 2.98, "asymmetry": 0.15}, "C5": {"Vzz_1e21_V_per_m2": 2.8, "asymmetry": 0.2}, "C6": {"Vzz_1e21_V_per_m2": 1.75, "asymmetry": 0.71}, "C7": {"Vzz_1e21_V_per_m2": 1.68, "asymmetry": 0.98}, "C8": {"Vzz_1e21_V_per_m2": -2.18, "asymmetry": 0.93}, "C9": {"Vzz_1e21_V_per_m2": 2.49, "asymmetry": 0.29}, "H1": {"Vzz_1e21_V_per_m2": 2.9, "asymmetry": 0.06, "isotope": "2H", "quadrupole_coupling_size_MHz": 0.2, "highest_NQR_line_MHz": 0.153}, "H2": {"Vzz_1e21_V_per_m2": 2.88, "asymmetry": 0.06, "isotope": "2H", "quadrupole_coupling_size_MHz": 0.199, "highest_NQR_line_MHz": 0.153}, "H3": {"Vzz_1e21_V_per_m2": 2.85, "asymmetry": 0.07, "isotope": "2H", "quadrupole_coupling_size_MHz": 0.197, "highest_NQR_line_MHz": 0.151}, "B": {"Vzz_1e21_V_per_m2": 0.06, "asymmetry": 0.84, "isotope": "11B", "quadrupole_coupling_size_MHz": 0.059, "highest_NQR_line_MHz": 0.033}, "N": {"Vzz_1e21_V_per_m2": 4.73, "asymmetry": 0.6, "isotope": "14N", "quadrupole_coupling_size_MHz": 2.34, "highest_NQR_line_MHz": 2.11}, "Br1": {"Vzz_1e21_V_per_m2": 80.6, "asymmetry": 0.1, "Vzz_axis": "towards a neighbouring C", "isotope": "79Br", "quadrupole_coupling_size_MHz": 601, "highest_NQR_line_MHz": 301}, "Br2": {"Vzz_1e21_V_per_m2": 81.4, "asymmetry": 0.18, "Vzz_axis": "towards a neighbouring C", "isotope": "79Br", "quadrupole_coupling_size_MHz": 608, "highest_NQR_line_MHz": 305}, "Br3": {"Vzz_1e21_V_per_m2": 81.2, "asymmetry": 0.19, "Vzz_axis": "towards a neighbouring C", "isotope": "79Br", "quadrupole_coupling_size_MHz": 606, "highest_NQR_line_MHz": 305}, "F": {"Vzz_1e21_V_per_m2": 14.8, "asymmetry": 0.06}}}, "structure": {"cell": {"a": 13.275, "b": 18.723, "c": 7.631, "beta": 92.28}, "sites": [["C", "4e", 0, 0.1192, 0.25], ["C", "4e", 0, 0.1981, 0.25], ["C", "4e", 0, 0.3463, 0.25], ["C", "8f", 0.0221, 0.3092, 0.4047], ["C", "8f", 0.0222, 0.235, 0.4055], ["C", "8f", 0.0909, 0.0821, 0.2384], ["C", "8f", 0.1869, 0.0136, 0.7063], ["C", "8f", 0.1906, 0.1059, 0.2104], ["C", "8f", 0.25, 0.0457, 0.1889], ["H", "4e", 0, 0.4041, 0.25], ["H", "8f", 0.0397, 0.338, 0.5254], ["H", "8f", 0.0387, 0.2054, 0.5252], ["B", "4e", 0, 0.9578, 0.25], ["N", "8f", 0.0927, 0.0077, 0.2356], ["Br", "8f", 0.1138, 0.4572, 0.8553], ["Br", "8f", 0.2271, 0.1081, 0.6947], ["Br", "8f", 0.2411, 0.198, 0.1964], ["F", "8f", 0.0113, 0.0844, 0.8978]], "relaxed_in": "r²SCAN+rVV10", "starting_structure": "a measured one from the Crystallography Open Database"}, "ground_state": {"method": "r²SCAN+rVV10", "program": "dft", "energy_above_hull_meV_per_atom": 280, "magnetic_order": "none"}, "notes_on_the_results": {"notes": ["By Löwdin's projections, Br1's p orbital along the axis of Vzz holds 1.16 electrons, and the two across it 1.94 each on average; Br2's p orbital along the axis of Vzz holds 1.15 electrons, and the two across it 1.92 each on average; Br3's p orbital along the axis of Vzz holds 1.16 electrons, and the two across it 1.93 each on average. These counts move charge from anions to cations, so they compare only between sites with like neighbours, and to about 0.03 electron. In our tests such counts followed large changes of a gradient, but not always those of about 10%.", "Where the asymmetry is near 1, Vzz's sign and axis say little.", "The remaining notes are on the crystal's structure and ground state.", "In our tests on crystals of molecules, so narrow a gap in r²SCAN+rVV10 was typically 25 to 40% narrower than HSE06's, which may itself be too narrow."]}, "run_times": {"this_property": ["r²SCAN+rVV10 single point with electric field gradients (62 atoms, 40 k-points): 36 s on 16 vCPUs (Intel Xeon).", "r²SCAN+rVV10 single point (62 atoms, 40 k-points): 45 s on 16 vCPUs (Intel Xeon).", "Together these used 22 vCPU-minutes."]}}